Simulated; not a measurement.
{"formula": "Ba2CaPbF8", "space_group": "I4/mmm", "property": "effective masses", "method": {"name": "r²SCAN without spin–orbit coupling or phonons, as the bare bands' conductivity masses, averaged over each edge's carriers at 300 K", "program": "The DFT code and BoltzTraP2 26.3.1", "known_error": "Without spin–orbit coupling, masses in compounds of Tl, Pb, Bi, Po or At can be far off, and in our tests on two lead chalcogenides were about four times the measured ones or more."}, "notes": ["A carrier's mass is the harmonic mean over directions.", "The distance to the next band is the least at one k-point, among the states within 0.1 eV of the edge.", "Spin–orbit coupling on its heavy atoms can change the masses markedly.", "Values are capped at 50 mₑ. A heavier mass is only rough, and the interpolation's noise can make it far too light.", "Coordinates of k are in the reciprocal axes of the conventional cell.", "The remaining notes are on the crystal's structure and ground state.", "Without spin–orbit coupling, the gap in r²SCAN of a halide of Tl or Pb is typically about 10% too narrow.", "With spin–orbit coupling a gap in r²SCAN is usually too narrow, so it needn't be nearer the real one than the gap without."], "structure": {"cell": {"a": 5.925, "c": 11.941}, "sites": [["Ba", "4d", 0, 0.5, 0.25], ["Ca", "2a", 0, 0, 0], ["Pb", "2b", 0, 0, 0.5], ["F", "16m", 0.2395, 0.2395, 0.1154]], "relaxed_in": "r²SCAN", "starting_structure": "a calculated one, made by putting other elements into a structure from the Materials Project or the Crystallography Open Database and relaxing it with the learned potential PET-OMat"}, "values": {"electron_mass_mₑ": 1.0, "electron_masses_by_direction_mₑ": {"in the ab plane": 1.1, "along c": 0.83}, "electron_density_of_states_mass_mₑ": 0.99, "effective_density_of_conduction_states_at_300_K_per_cm3": 2.5e+19, "conduction_bottom_at": "zone-boundary point k = (0, 0, 1)", "distance_to_the_next_conduction_band_eV": 0.98, "hole_mass_mₑ": 2.9, "hole_masses_by_direction_mₑ": {"in the ab plane": 1.9, "along c": "over 50"}, "hole_density_of_states_mass_mₑ": 5.6, "effective_density_of_valence_states_at_300_K_per_cm3": 3.4e+20, "valence_top_at": "zone-boundary point k = (0.5, 0.5, 0.5)", "distance_to_the_next_valence_band_eV": 1.19}, "ground_state": {"method": "r²SCAN", "program": "dft", "energy_above_hull_meV_per_atom": 35, "magnetic_order": "none"}, "notes_on_the_results": {"notes": ["Holes, whose edge lies at the zone-boundary point k = (0.5, 0.5, 0.5): 1.93 mₑ in the ab plane and 16000 along c, with a harmonic mean of 2.89. Their density-of-states mass, with all bands and valleys, is 5.64 mₑ. At the edge's own wavevector, the next band lies 1.39 eV lower. Among the states within 0.1 eV of the edge, that vertical distance falls to about 1.19 eV."]}, "run_times": {"this_property": ["r²SCAN single point with band energies, 2 runs (12 atoms, 75 k-points): 9 s (bands at 1 k-point) and 13 s (bands at 30 k-points) on 4 vCPUs (Intel Xeon).", "r²SCAN single point with band energies, 4 runs (12 atoms, 75 k-points): from 14 s (bands at 320 k-points) to 24 s (bands at 164 k-points) on 16 vCPUs (Intel Xeon), summing to 74 s.", "BoltzTraP2, band interpolation and Boltzmann transport (12 atoms, 2 bands, 251 irreducible k-points): 5 s on 4 vCPUs (Intel Xeon).", "Together these used 22 vCPU-minutes."]}}